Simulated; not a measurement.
{"material": "amorphous SiO₂/largely crystalline HfO₂ with an oxide layer of 50% Tm and 50% Y", "family": "dipole layers between amorphous silica and largely crystalline hafnia", "design": {"dopant": "Y", "codopant": "Tm", "share": 50}, "added_cations_1e14_per_cm2": {"Tm": 3.63, "Y": 3.63}, "method": "Learned potentials made this structure. NEP89 quenched the two films, and PET-MAD relaxed them, and then, with every mass set to 25 u, melted the middle of the stack at 5000 K, held it at 3200 K for 4.5 ps, cooled it to 1400 K in 9 ps and then to 100 K, and relaxed it. r²SCAN in our DFT code at 500 eV (PAW, Γ point, dipole correction) then relaxed it for up to 12 steps, towards 0.12 eV/Å. Atoms tagged 0 stayed where the potentials put them, and those tagged 2 moved as one body. The undoped stacks' and crystalline oxides' values were calculated beforehand in our DFT code, with the same PAW files. A threshold shift is the vacuum step of a blank, which is the same stack with a layer of HfO₂, less this stack's. The learned potential is poor for open 4f shells, so it melted Lu in place of Tm, and only the DFT relaxation tells the two apart. There Tm is trivalent, with its 4f electrons held in the core, so their levels are left out of the gap.", "check_against_measurements": "This method missed its check: for six elements, differences between mean shifts were 0.32 V off, where 0.25 was allowed and predicting no change gives 0.44. That supports a large change's direction, and not its size. The other quantities are unchecked. No measured shift was compared for Tm. Measured with Y alone, in other stacks: −0.14 V for 0.1 nm of its oxide, and −0.22 V for 0.7 nm (Zheng et al., IEEE Transactions on Electron Devices, 2022).", "limits": "There is no silicon channel, gate metal or fixed charge, and the layer was put at the interface by hand. The potentials have no explicit long-range electrostatics. PET-MAD's energies favour large dipoles more than r²SCAN's do, so it probably exaggerates differences between layers. The slab's free faces can set its gap. The melt's height is fixed by an assumed volume for each oxide, which the added thickness mostly repeats.", "note": "This is one small glass. Its step scatters from glass to glass by 0.6 to 1.2 V, depending on the layer, so only the mean of many is a prediction. A state's shares are as our DFT code divides it among the atoms, and another division would give other shares.", "caution": "Some of these results are doubtful; see the notes after them.", "zero_of_the_shifts": "The blank only adds HfO₂ to HfO₂, which should shift nothing, yet its vacuum step lies 0.26 ± 0.05 V from that of the stack with no layer, for an unknown cause. So the zero of these shifts is unsure by about that much, and those from the blank were mostly more negative than the measured ones.", "threshold_shift_of_all_cells_V": {"mean": -0.305, "standard_error": 0.077, "cells": 127, "mean_from_the_stack_with_no_layer": -0.043}, "r2SCAN": {"vacuum_step_hafnia_less_silica_eV": -1.429, "slab_gap_eV": 3.505, "highest_filled_state_shares": {"O": 0.94, "Si": 0.03, "Hf": 0.0, "Tm": 0.01, "Y": 0.02}, "lowest_empty_state_shares": {"O": 0.38, "Si": 0.0, "Hf": 0.62, "Tm": 0.0, "Y": 0.0}, "threshold_shift_V": -0.12, "largest_force_left_eV_per_angstrom": 0.324, "dopants": {"Tm": {"effective_coordination_number": 4.48, "oxygen_bond_angstrom": 2.161, "share_of_its_oxygens_on_Si": 0.83, "share_of_its_oxygens_on_Hf": 0.33}, "Y": {"effective_coordination_number": 5.88, "oxygen_bond_angstrom": 2.278, "share_of_its_oxygens_on_Si": 0.38, "share_of_its_oxygens_on_Hf": 0.67}}, "Si_O_Si_bridges": 38, "oxygens_on_one_Si": 20, "O_O_bonds": 0}, "structure_from_the_learned_potentials": {"cell_angstrom": [10.5, 10.5, 29.0], "elements": "O O Si O O O O O O O Si O O O Si Si O O Si Si O O Si Si O O Si O Si Si O Si Si Si Si Si O Si Si O Si O Si O O O O O Si O O O O O O Si O O O O O O O Si O O Si O O O O O Hf O O Hf O O O O O Hf Hf Hf O Hf O O O O Hf O O O Hf O O Hf Hf O O O O O O O Hf O O O Hf Hf Hf O O O O O O O O Hf O O O Hf Hf Hf O Hf O Hf O O Hf O O O O Hf Hf Hf O O O Tm O Y Y O O O O Y O Tm O O O Y O O Tm Tm", "tags": "01011101001011010000100101111100011100000000010100001111011111011111100021121221221111222221221111221121121221112112212122112112122221121122122111111111111111111111", "positions_angstrom": [[8.918, 8.432, 8.226], [3.441, 1.112, 11.69], [9.775, 1.052, 6.992], [8.087, 10.092, 10.141], [9.975, 8.253, 10.596], [5.758, 0.334, 10.879], [4.837, 8.443, 7.823], [7.931, 1.709, 13.075], [6.283, 1.078, 8.439], [0.777, 1.049, 6.404], [8.217, 9.359, 14.604], [5.702, 6.305, 5.395], [1.947, 1.75, 9.057], [4.968, 6.766, 9.872], [7.134, 6.383, 6.267], [2.243, 7.661, 15.271], [3.78, 4.45, 5.14], [2.109, 9.531, 5.28], [1.842, 8.138, 6.121], [5.511, 2.351, 7.794], [9.869, 6.679, 12.713], [2.535, 3.349, 7.094], [4.111, 5.93, 5.791], [7.898, 3.809, 10.249], [6.579, 3.515, 7.571], [0.255, 5.649, 10.513], [0.486, 1.606, 9.713], [5.79, 6.508, 12.28], [0.237, 7.017, 11.432], [8.599, 8.501, 9.805], [4.159, 5.885, 7.415], [8.142, 3.76, 7.293], [2.794, 3.078, 8.663], [10.089, 1.107, 15.465], [1.063, 4.265, 10.692], [7.816, 3.312, 13.251], [8.94, 2.442, 6.692], [2.239, 0.499, 5.978], [9.228, 8.556, 6.635], [8.087, 7.658, 5.865], [5.133, 6.892, 8.258], [8.111, 5.044, 6.268], [3.501, 2.99, 5.829], [4.367, 2.756, 8.862], [4.866, 2.257, 6.319], [0.562, 0.822, 11.125], [2.849, 6.98, 5.472], [6.674, 4.891, 10.221], [3.508, 9.333, 8.153], [3.264, 0.193, 7.259], [6.653, 6.576, 7.81], [2.259, 8.384, 7.69], [7.467, 7.476, 10.339], [1.617, 3.797, 12.128], [9.161, 10.193, 15.716], [4.21, 10.345, 11.127], [0.204, 7.961, 6.178], [2.313, 4.289, 9.604], [7.625, 2.175, 10.274], [6.714, 10.001, 14.467], [4.339, 9.182, 12.237], [9.016, 2.101, 16.204], [8.663, 4.085, 8.804], [6.918, 0.771, 9.891], [3.592, 9.735, 9.714], [8.3, 4.001, 11.824], [6.336, 6.38, 10.79], [0.026, 3.101, 10.149], [8.708, 4.141, 14.331], [9.102, 10.183, 6.383], [2.8, 1.732, 5.047], [9.939, 0.973, 8.612], [10.319, 8.011, 23.526], [5.02, 10.484, 20.278], [7.154, 2.267, 18.705], [6.818, 2.764, 23.529], [3.451, 5.417, 18.259], [1.572, 4.057, 23.901], [3.319, 1.288, 22.139], [2.601, 8.114, 16.81], [10.317, 9.263, 21.943], [3.319, 2.762, 23.527], [5.09, 1.379, 18.302], [10.467, 9.053, 19.8], [1.771, 8.023, 19.669], [8.593, 6.056, 18.366], [8.569, 1.618, 23.953], [3.319, 6.539, 22.141], [6.82, 6.538, 22.141], [8.567, 9.307, 23.901], [8.569, 5.426, 22.428], [8.524, 10.003, 20.127], [10.32, 6.541, 22.137], [1.568, 1.616, 23.951], [1.443, 1.349, 18.612], [5.509, 7.126, 16.616], [6.515, 10.248, 18.148], [0.011, 3.896, 19.863], [3.319, 8.012, 23.528], [5.068, 1.616, 23.952], [1.589, 0.04, 20.302], [6.628, 4.859, 18.168], [10.318, 1.29, 22.14], [4.964, 2.677, 19.907], [0.08, 10.236, 18.292], [5.069, 6.866, 23.953], [5.23, 6.389, 18.41], [6.818, 9.262, 21.944], [10.318, 4.013, 21.946], [10.073, 2.22, 18.864], [6.614, 9.143, 19.777], [5.544, 8.221, 15.046], [6.82, 8.011, 23.528], [5.108, 5.202, 20.293], [9.893, 7.55, 18.629], [5.065, 4.057, 23.901], [8.565, 4.058, 23.903], [3.19, 2.502, 18.156], [6.819, 1.289, 22.141], [8.554, 4.851, 20.174], [8.571, 6.866, 23.953], [5.069, 0.176, 22.428], [8.4, 5.594, 16.514], [1.674, 2.713, 20.12], [3.318, 4.012, 21.943], [3.297, 3.925, 19.715], [6.658, 3.783, 19.879], [1.568, 0.177, 22.426], [7.146, 7.335, 19.08], [5.068, 5.427, 22.429], [5.068, 9.306, 23.901], [8.567, 0.177, 22.428], [6.818, 4.011, 21.945], [1.082, 6.548, 15.48], [3.276, 9.319, 19.786], [1.567, 9.307, 23.899], [1.604, 5.217, 20.268], [4.756, 8.018, 19.505], [3.319, 9.261, 21.944], [10.319, 2.762, 23.529], [2.676, 10.367, 15.888], [1.568, 5.427, 22.429], [1.568, 6.866, 23.953], [3.217, 1.292, 14.57], [0.042, 1.249, 13.923], [1.9, 1.834, 12.826], [1.783, 9.113, 14.653], [1.503, 6.53, 18.053], [8.577, 0.735, 18.014], [0.988, 1.101, 16.387], [10.399, 4.989, 18.219], [3.217, 0.017, 18.09], [1.769, 7.388, 11.699], [7.4, 3.64, 16.151], [9.04, 9.297, 13.258], [3.729, 7.257, 12.202], [6.361, 3.303, 14.091], [7.755, 7.859, 15.06], [5.665, 2.013, 16.495], [9.475, 6.206, 14.658], [3.657, 7.293, 14.413], [4.591, 9.805, 15.68], [9.261, 0.447, 12.162], [5.416, 1.274, 14.525]]}, "structure_after_r2SCAN": {"cell_angstrom": [10.5, 10.5, 29.0], "elements": "O O Si O O O O O O O Si O O O Si Si O O Si Si O O Si Si O O Si O Si Si O Si Si Si Si Si O Si Si O Si O Si O O O O O Si O O O O O O Si O O O O O O O Si O O Si O O O O O Hf O O Hf O O O O O Hf Hf Hf O Hf O O O O Hf O O O Hf O O Hf Hf O O O O O O O Hf O O O Hf Hf Hf O O O O O O O O Hf O O O Hf Hf Hf O Hf O Hf O O Hf O O O O Hf Hf Hf O O O Tm O Y Y O O O O Y O Tm O O O Y O O Tm Tm", "tags": "01011101001011010000100101111100011100000000010100001111011111011111100021121221221111222221221111221121121221112112212122112112122221121122122111111111111111111111", "positions_angstrom": [[8.918, 8.432, 8.226], [3.527, 1.236, 11.608], [9.775, 1.052, 6.992], [8.112, 10.199, 10.066], [9.854, 8.299, 10.606], [5.766, 0.232, 10.871], [4.837, 8.443, 7.823], [8.272, 1.326, 12.505], [6.283, 1.078, 8.439], [0.777, 1.049, 6.404], [8.349, 8.887, 14.448], [5.702, 6.305, 5.395], [1.969, 1.733, 8.981], [4.927, 6.779, 9.899], [7.134, 6.383, 6.267], [2.292, 7.223, 15.036], [3.78, 4.45, 5.14], [2.109, 9.531, 5.28], [1.842, 8.138, 6.121], [5.511, 2.351, 7.794], [9.537, 6.325, 12.411], [2.535, 3.349, 7.094], [4.111, 5.93, 5.791], [7.857, 3.877, 10.234], [6.579, 3.515, 7.571], [0.307, 5.69, 10.298], [0.532, 1.592, 9.674], [5.782, 6.781, 12.361], [0.047, 6.932, 11.357], [8.515, 8.608, 9.751], [4.159, 5.885, 7.415], [8.142, 3.76, 7.293], [2.794, 3.078, 8.663], [10.179, 0.641, 15.3], [1.032, 4.271, 10.637], [8.047, 2.836, 12.985], [8.94, 2.442, 6.692], [2.239, 0.499, 5.978], [9.228, 8.556, 6.635], [8.087, 7.658, 5.865], [5.133, 6.892, 8.258], [8.111, 5.044, 6.268], [3.501, 2.99, 5.829], [4.367, 2.756, 8.862], [4.866, 2.257, 6.319], [0.764, 0.792, 11.053], [2.849, 6.98, 5.472], [6.762, 5.083, 10.356], [3.508, 9.333, 8.153], [3.264, 0.193, 7.259], [6.653, 6.576, 7.81], [2.259, 8.384, 7.69], [7.319, 7.697, 10.311], [1.484, 3.84, 12.122], [9.224, 9.746, 15.597], [4.18, 10.393, 11.08], [0.204, 7.961, 6.178], [2.357, 4.275, 9.64], [7.262, 2.371, 10.208], [6.888, 9.562, 14.129], [4.2, 9.25, 12.217], [9.096, 1.634, 16.001], [8.663, 4.085, 8.804], [6.888, 0.84, 9.921], [3.536, 9.701, 9.721], [8.422, 3.867, 11.745], [6.32, 6.545, 10.856], [0.06, 3.084, 10.06], [8.923, 3.555, 14.147], [9.102, 10.183, 6.383], [2.8, 1.732, 5.047], [9.939, 0.973, 8.612], [10.335, 7.519, 23.172], [5.037, 9.985, 19.938], [7.168, 1.843, 18.325], [6.834, 2.271, 23.174], [3.484, 4.91, 17.893], [1.588, 3.564, 23.546], [3.335, 0.796, 21.784], [2.734, 7.552, 16.577], [10.333, 8.771, 21.588], [3.335, 2.27, 23.172], [5.137, 0.918, 17.981], [10.498, 8.551, 19.458], [1.788, 7.538, 19.346], [8.605, 5.584, 17.996], [8.585, 1.126, 23.598], [3.335, 6.047, 21.786], [6.836, 6.046, 21.786], [8.583, 8.814, 23.546], [8.585, 4.934, 22.073], [8.536, 9.502, 19.796], [10.336, 6.048, 21.782], [1.584, 1.124, 23.596], [1.479, 0.872, 18.317], [5.511, 6.596, 16.108], [6.542, 9.775, 17.828], [0.026, 3.428, 19.511], [3.335, 7.52, 23.173], [5.084, 1.124, 23.598], [1.638, -0.444, 19.966], [6.619, 4.394, 17.782], [10.334, 0.797, 21.785], [5.008, 2.204, 19.593], [0.115, 9.751, 17.986], [5.085, 6.374, 23.598], [5.237, 5.936, 17.917], [6.834, 8.77, 21.589], [10.334, 3.521, 21.592], [10.094, 1.711, 18.616], [6.622, 8.635, 19.419], [5.685, 7.709, 14.529], [6.836, 7.519, 23.173], [5.126, 4.738, 19.94], [9.909, 7.055, 18.299], [5.081, 3.565, 23.546], [8.581, 3.566, 23.548], [3.248, 2.014, 17.843], [6.835, 0.797, 21.786], [8.565, 4.403, 19.824], [8.587, 6.374, 23.598], [5.085, -0.316, 22.073], [8.402, 5.118, 16.152], [1.707, 2.272, 19.777], [3.334, 3.52, 21.588], [3.342, 3.454, 19.361], [6.662, 3.359, 19.518], [1.584, -0.316, 22.071], [7.145, 6.86, 18.658], [5.084, 4.934, 22.074], [5.084, 8.814, 23.546], [8.583, -0.315, 22.073], [6.834, 3.519, 21.59], [1.115, 6.107, 15.207], [3.305, 8.814, 19.424], [1.583, 8.815, 23.544], [1.62, 4.754, 19.909], [4.777, 7.537, 19.074], [3.335, 8.769, 21.589], [10.335, 2.27, 23.174], [2.795, 9.954, 15.608], [1.584, 4.934, 22.074], [1.584, 6.374, 23.598], [3.238, 0.984, 14.392], [0.18, 0.834, 13.782], [1.924, 1.815, 12.789], [1.776, 8.696, 14.522], [1.532, 6.022, 17.749], [8.599, 0.257, 17.761], [1.079, 0.679, 16.185], [10.404, 4.483, 17.849], [3.292, -0.469, 17.746], [1.503, 7.411, 11.795], [7.449, 3.103, 15.875], [9.362, 8.822, 13.25], [3.522, 7.331, 11.941], [6.579, 2.705, 13.78], [7.817, 7.397, 14.833], [5.687, 1.479, 16.141], [9.561, 5.68, 14.386], [3.604, 6.894, 14.051], [4.637, 9.307, 15.163], [9.626, -0.113, 12.014], [5.414, 0.74, 14.153]]}, "notes_on_the_results": {"known_limit": "Where our DFT code holds a lanthanide's 4f shell in the core, it uses pslibrary's PAW files with an added f projector. That projector was set by agreement with VASP, so a repeat in VASP isn't wholly independent. "}, "run_times": ["melt and quench of 2 cells with the learned potential PET-MAD, 64 runs (164 atoms): 2,358 to 5,002 s each on 4 vCPUs (AMD EPYC, Intel Xeon).", "r²SCAN relaxation in our DFT code, 128 runs (164 atoms): 153 to 1,364 s each on 16 vCPUs (AMD EPYC, Intel Xeon).", "HSE06 single point in our DFT code, 4 runs (164 atoms): 832 to 1,126 s each on 16 vCPUs (AMD EPYC, Intel Xeon)."]}